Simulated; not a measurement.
{"title": "GeH₄(g) → GeH₃* + H*, at the two atoms of one dimer (bare Si and bare Si) on Si(001)-2×1, with one Ga atom in the nearest like top site that isn't bonded to the site", "sort": "dissociative adsorption", "process": "epitaxy on Si from the vapour, or its doping, pretreatment or contamination", "equation": "GeH₄(g) → GeH₃* + H*", "surface": "Si(001)-2×1, with one Ga atom in the nearest like top site that isn't bonded to the site: rows of dimers, eight to a cell. It is clean. The site is the two atoms of one dimer (Si and Si), which are bare. In the equation, * marks a group on the surface.", "molecules": ["germane"], "series": [{"series": "dissociative adsorption, as a guest atom changes (reaction: GeH₄(g) → GeH₃* + H*; crystal: Si; face: (001)-2×1; cover of the other sites: none; at the two atoms of one dimer (bare Si and bare Si))", "what_changes": "a guest atom", "here": "with one Ga atom in the nearest like top site that isn't bonded to the site"}, {"series": "dissociative adsorption, as the reaction changes (crystal: Si; face: (001)-2×1; cover of the other sites: none; a guest atom: with one Ga atom in the nearest like top site that isn't bonded to the site; at the two atoms of one dimer (bare Si and bare Si))", "what_changes": "the reaction", "here": "GeH₄(g) → GeH₃* + H*"}], "method": {"slab": "The slab has 7 atomic layers, and was built at the bulk's r²SCAN+rVV10 lattice constants. Its lowest two layers are held, as is the underside's ending of H. The top's reconstruction and cover were chosen, and weren't tested against others. For this record DFT relaxed all but the 64 held atoms of the slab's 144 (GaSi₁₁₁H₃₂), in a periodic cell of 15.37 by 15.37 Å at 90° (2.36 nm²) that is 25 Å high.", "dft": "Plane-wave PAW DFT in our DFT code, with a cutoff of 510 eV (around which the plane waves fade out), the single k-point (0.25, 0.25), Gaussian smearing of 0.02 eV and a dipole correction. Each gas is one molecule in a box, at the same cutoff. Structures were converged on r²SCAN+rVV10's own forces, to 0.03 eV/Å unless a doubt says otherwise, by our optimiser, in which a learned potential only chooses the next point. Each energy is then a single point with a search for lower electronic states, magnetic ones included. The values in HSE06-D3(BJ), rev-vdW-DF2 and RPBE are such single points on r²SCAN+rVV10's structures, and not those methods' own minima or saddles. RPBE has no dispersion term, so can put a state that dispersion binds, as it does a large adsorbed molecule, far too high.", "search": "Paths were searched with the potential PET-MAD (PET-MAD-S 1.6, learned from r²SCAN without spin), with D3(BJ) added. From 2 choices of reacting atoms it relaxed 198 poses with the bonds half made, tried to climb from 14 of them to saddles, and drove the bonds from 20 other starts, and found 11 paths, repeats included. Some of those tries were on this slab with its other bare atoms of group IV capped by H, since the potential can let them catch the fragments. A saddle from there was only a first guess on the bare slab. 2 of the lowest paths were then tried in DFT. The record gives one that runs downhill from the gas if there is one, and otherwise the lowest, preferring those without side reactions. Each saddle has a negative curvature in DFT, and was followed down on both sides. A lower path, or another reaction altogether, may exist. Any barrier between the gas and the path's start wasn't searched for in DFT.", "zero_point_terms": "They are harmonic, from the vibrations of 11 atoms at and around the reacting bonds, with all the others held. Each is for r²SCAN+rVV10's own states, and needn't suit a method whose value is between others.", "warnings": "The optimiser's points go through the program's interface for dynamics, which can warn of a trajectory's energy whenever the search jumps to an unrelated structure. A real change of electronic state at a given structure shows against its single point, and is then listed as a doubt."}, "known_errors": ["This sort of step missed our check against measurements. Against 3 measured activation energies of hydrides' and HCl's sticking on Si(001) and Ge(001), with zero-point terms added and the lowest of our mechanisms for each, r²SCAN+rVV10 was off by 0.33 eV on average (98% of their mean size), and too low in each. On the same structures the error was 0.26 eV (77%) in HSE06-D3(BJ), 0.21 eV (62%) in rev-vdW-DF2, 0.19 eV (57%) in RPBE. An apparent activation energy of sticking is only a rough measure of the saddle's energy from the gas.", "In 94 random steps of this kind, a second search with two to four times the tries found a path more than 0.1 eV lower, or one with no barrier, in 6, where barriers averaged 1.0 eV. Six slower ones hadn't ended, and neither search can find a mechanism that wasn't among its routes.", "On our structures, mostly of non-metals, VASP's single points repeated 133 of r²SCAN+rVV10's barriers to 0.008 eV on average (1% of their mean size), and 159 reaction energies to 0.012 eV (1%). A finer k-mesh moved such values by under 0.01 eV on average (under 1%), and by 0.17 eV at most.", "Energies are electronic ones, extrapolated to no smearing, with no zero-point, thermal or entropy terms and no spin–orbit coupling. They hold for this slab and coverage, and the slab's size wasn't varied for this case."], "reacting_bonds": {"site_and_mechanism": "GeH₃ goes to a surface Si atom and H to the other", "bonds_to_form": ["Ge145–Si12", "H146–Si11"], "bonds_to_break": ["Ge145–H146"]}, "outcome": "One saddle was found on the path.", "values": [{"quantity": "barrier", "definition": "The energy of the saddle less that of the adsorbed complex. The path itself starts 0.07 eV above the latter, and no barrier between those two was calculated.", "eV": {"r²SCAN+rVV10": 0.39, "HSE06-D3(BJ)": 0.41, "rev-vdW-DF2": 0.43, "RPBE": 0.34}, "agreement": "The slab's 3 methods with dispersion span 0.04 eV, or 10% of r²SCAN+rVV10's value.", "zero_point_term_to_add_eV": {"r²SCAN+rVV10": 0.0}}, {"quantity": "saddle's energy from the gas", "definition": "The energy of the saddle less that of the reactants apart. It's negative where the saddle lies below the gas's level.", "eV": {"r²SCAN+rVV10": -0.04, "HSE06-D3(BJ)": -0.14, "rev-vdW-DF2": 0.03, "RPBE": 0.37}, "agreement": "The slab's 3 methods with dispersion lie on both sides of zero, and span 0.17 eV. RPBE, without dispersion, has the opposite sign to r²SCAN+rVV10.", "zero_point_term_to_add_eV": {"r²SCAN+rVV10": 0.0}}, {"quantity": "reverse barrier", "definition": "The energy of the saddle less that of the path's end.", "eV": {"r²SCAN+rVV10": 2.37, "HSE06-D3(BJ)": 2.35, "rev-vdW-DF2": 2.21, "RPBE": 2.19}, "agreement": "The slab's 3 methods with dispersion span 0.16 eV, or 7% of r²SCAN+rVV10's value.", "zero_point_term_to_add_eV": {"r²SCAN+rVV10": -0.05}}, {"quantity": "largest rise", "definition": "Each method's own largest rise from one state to a later one, between the reactants and the products, among the states that it calculated. In r²SCAN+rVV10 it's from the adsorbed complex to the saddle.", "eV": {"r²SCAN+rVV10": 0.39, "HSE06-D3(BJ)": 0.41, "rev-vdW-DF2": 0.43, "RPBE": 0.37}, "agreement": "The slab's 3 methods with dispersion span 0.04 eV, or 10% of r²SCAN+rVV10's value.", "zero_point_term_to_add_eV": {"r²SCAN+rVV10": 0.0}}, {"quantity": "adsorption energy", "definition": "The energy of the adsorbed complex less that of the reactants apart. It's negative where the gas binds, before it reacts. Only places near the reacting sites were searched.", "eV": {"r²SCAN+rVV10": -0.43, "HSE06-D3(BJ)": -0.55, "rev-vdW-DF2": -0.4, "RPBE": 0.04}, "agreement": "The slab's 3 methods with dispersion agree on the sign, and span 0.15 eV, or 35% of r²SCAN+rVV10's value. RPBE, without dispersion, has the opposite sign to r²SCAN+rVV10.", "zero_point_term_to_add_eV": {"r²SCAN+rVV10": 0.01}}, {"quantity": "reaction energy", "definition": "The energy of the path's end less that of the reactants apart. It's negative where the step releases energy. The product is the minimum in which this path ends, and may not be the lowest.", "eV": {"r²SCAN+rVV10": -2.41, "HSE06-D3(BJ)": -2.49, "rev-vdW-DF2": -2.18, "RPBE": -1.81}, "agreement": "The slab's 3 methods with dispersion agree on the sign, and span 0.31 eV, or 13% of r²SCAN+rVV10's value. RPBE, without dispersion, has the same sign as r²SCAN+rVV10.", "zero_point_term_to_add_eV": {"r²SCAN+rVV10": 0.05}}], "rate_constants": {"about": "log₁₀ of rates in s⁻¹ over one saddle at one site, by harmonic transition-state theory. Each takes its method's energies, and r²SCAN+rVV10's quantum vibrations of the atoms that the zero-point terms cover, with those under 50 cm⁻¹ raised to that. The spread is that of the methods with dispersion. It isn't the whole error, since tunnelling, other paths, anharmonic motion and the other atoms' entropy are left out. None is given where a barrier is too low for the theory, or from a molecule that the method binds by under 3kT. They haven't been checked against measurements, and aren't rates of growth or etching.", "tables": [{"of": "From the gas over the saddle. It's for a free site and an ideal gas at 1 Torr, and holds while adsorbed molecules mostly desorb again. None is given where they would mostly fill the site.", "rates": [{"celsius": 400, "log10_per_second": {"r²SCAN+rVV10": 2.7, "HSE06-D3(BJ)": 3.4, "rev-vdW-DF2": 2.2, "RPBE": -0.4}, "spread_in_decades": 1.2}, {"celsius": 600, "log10_per_second": {"r²SCAN+rVV10": 2.8, "HSE06-D3(BJ)": 3.3, "rev-vdW-DF2": 2.4, "RPBE": 0.4}, "spread_in_decades": 0.9}, {"celsius": 800, "log10_per_second": {"r²SCAN+rVV10": 2.9, "HSE06-D3(BJ)": 3.3, "rev-vdW-DF2": 2.6, "RPBE": 0.9}, "spread_in_decades": 0.7}, {"celsius": 1000, "log10_per_second": {"r²SCAN+rVV10": 3.0, "HSE06-D3(BJ)": 3.4, "rev-vdW-DF2": 2.7, "RPBE": 1.3}, "spread_in_decades": 0.7}]}, {"of": "From the adsorbed complex over the saddle. The molecule can desorb instead, so this doesn't rank gases by how readily they react.", "rates": [{"celsius": 400, "log10_per_second": {"r²SCAN+rVV10": 8.7, "HSE06-D3(BJ)": 8.5, "rev-vdW-DF2": 8.4, "RPBE": null}, "spread_in_decades": 0.3}, {"celsius": 600, "log10_per_second": {"r²SCAN+rVV10": 9.3, "HSE06-D3(BJ)": 9.2, "rev-vdW-DF2": 9.1, "RPBE": null}, "spread_in_decades": 0.2}, {"celsius": 800, "log10_per_second": {"r²SCAN+rVV10": 9.7, "HSE06-D3(BJ)": 9.7, "rev-vdW-DF2": 9.6, "RPBE": null}, "spread_in_decades": 0.1}, {"celsius": 1000, "log10_per_second": {"r²SCAN+rVV10": 10.0, "HSE06-D3(BJ)": 9.9, "rev-vdW-DF2": 9.9, "RPBE": null}, "spread_in_decades": 0.1}]}, {"of": "Backwards from the path's end over the saddle.", "rates": [{"celsius": 400, "log10_per_second": {"r²SCAN+rVV10": -4.7, "HSE06-D3(BJ)": -4.5, "rev-vdW-DF2": -3.5, "RPBE": -3.3}, "spread_in_decades": 1.2}, {"celsius": 600, "log10_per_second": {"r²SCAN+rVV10": -0.7, "HSE06-D3(BJ)": -0.5, "rev-vdW-DF2": 0.3, "RPBE": 0.4}, "spread_in_decades": 1.0}, {"celsius": 800, "log10_per_second": {"r²SCAN+rVV10": 1.9, "HSE06-D3(BJ)": 2.0, "rev-vdW-DF2": 2.6, "RPBE": 2.7}, "spread_in_decades": 0.7}, {"celsius": 1000, "log10_per_second": {"r²SCAN+rVV10": 3.6, "HSE06-D3(BJ)": 3.7, "rev-vdW-DF2": 4.2, "RPBE": 4.3}, "spread_in_decades": 0.6}]}]}, "notes": ["HSE06-D3(BJ)'s values are less sure, since the program warned of the surface before the step, the saddle, the path's end and the adsorbed complex (dispersion reference change)."], "states": {"about": "All of these are r²SCAN+rVV10's, unless a key names another method. An atom's number is its place in the cell, and a bonded neighbour is any atom within about 1.3 times the sum of the covalent radii, which at a saddle can be a mere contact. Energies count from the surface before the step, with any arriving gas far away. An imaginary wavenumber is from DFT's curvature along a direction that the optimiser's model gave, so its size is a lower limit. Stiff vibrations are the harmonic ones above 1300 cm⁻¹, of the atoms around the reacting bonds alone. Bader's charges are left out where their basins were doubtful, and on a slab with covalent bonds between like atoms, where their signs can mislead. Löwdin's are on another scale, and are too positive by the electrons that their orbitals miss, as their mean shows. Atoms' moments are Hirshfeld's. A slab's gap and edges are those of the whole thin slab at its k-points, surface states and underside included, so they aren't the material's own. Those points omit Γ, so they can overstate even the slab's gap, and serve only to compare states. Where a molecule has no bound empty level, its LUMO is a state of its box. The dipole is the whole cell's, and is positive where its positive end is on top.", "in_order": [{"state": "the surface before the step", "is": "a minimum", "bonded_neighbours_Å": {"Si11": "Si23 2.31, Si27 2.31, Si12 2.33", "Si12": "Si11 2.33, Si28 2.38, Si24 2.39"}, "loewdin_charges_e": {"Si11": 0.24, "Si12": -0.13, "mean of all atoms": 0.04}, "moments_muB": {"cell": 1.0, "Si8": 0.57}, "gap_eV": {"r²SCAN+rVV10": 0.56, "HSE06-D3(BJ)": 0.92}, "band_edges_from_the_vacuum_eV": {"r²SCAN+rVV10": {"highest_filled": -5.21, "lowest_empty": -4.65}, "HSE06-D3(BJ)": {"highest_filled": -5.36, "lowest_empty": -4.44}}, "dipole_e_Å": -0.23}, {"state": "the arriving gas", "is": "a molecule of GeH₄", "lengths_Å": {"Ge145–H146": 1.52}, "stiff_vibrations_per_cm": [2165, 2175, 2176, 2176], "bonded_neighbours_Å": {"Ge145": "H146 1.52, H149 1.52, H148 1.52, H147 1.52", "H146": "Ge145 1.52"}, "loewdin_charges_e": {"Ge145": 0.39, "H146": -0.04, "mean of all atoms": 0.04}, "homo_lumo_gap_eV": {"r²SCAN+rVV10": 8.5, "HSE06-D3(BJ)": 8.66}}, {"state": "the adsorbed complex", "is": "a minimum off the path, the lowest that was found with the gas whole, which may lie at another site", "energy_eV": -0.43, "lengths_Å": {"Ge145–H146": 1.52, "H149–Si9": 1.77, "Ge145–Si9": 3.18}, "stiff_vibrations_per_cm": [1791, 2109, 2180, 2201], "bonded_neighbours_Å": {"Si9": "H149 1.77, Si25 2.35, Si21 2.35, Si10 2.40", "Ge145": "H148 1.52, H147 1.52, H146 1.52, H149 1.60", "H146": "Ge145 1.52", "H149": "Ge145 1.60, Si9 1.77"}, "loewdin_charges_e": {"Si9": 0.24, "Ge145": 0.52, "H146": -0.03, "H149": -0.07, "mean of all atoms": 0.04}, "moments_muB": {"cell": 1.0, "Si8": 0.57}, "gap_eV": {"r²SCAN+rVV10": 0.65, "HSE06-D3(BJ)": 1.01}, "dipole_e_Å": 0.15, "other_bonds_since_the_reactants": "Si9–H149 formed"}, {"state": "the path's start", "is": "a minimum", "energy_eV": -0.36, "lengths_Å": {"Ge145–Si12": 3.81, "H146–Si11": 1.81, "Ge145–H146": 1.6}}, {"state": "the saddle", "is": "a saddle", "energy_eV": -0.04, "lengths_Å": {"Ge145–Si12": 2.99, "H146–Si11": 1.6, "Ge145–H146": 1.8}, "angles_deg": {"H146–Ge145–Si12": 75, "Ge145–H146–Si11": 121}, "imaginary_wavenumber_per_cm": 235, "stiff_vibrations_per_cm": [1674, 2069, 2142, 2187], "bonded_neighbours_Å": {"Si11": "H146 1.60, Si23 2.33, Si27 2.34, Si12 2.39, Ge145 2.97", "Si12": "Si28 2.37, Si24 2.38, Si11 2.39, Ge145 2.99", "Ge145": "H148 1.52, H147 1.52, H149 1.54, H146 1.80, Si11 2.97, Si12 2.99", "H146": "Si11 1.60, Ge145 1.80"}, "loewdin_charges_e": {"Si11": 0.23, "Si12": -0.18, "Ge145": 0.5, "H146": -0.06, "mean of all atoms": 0.04}, "moments_muB": {"cell": 1.0, "Si8": 0.56}, "gap_eV": {"r²SCAN+rVV10": 0.53, "HSE06-D3(BJ)": 0.9}, "dipole_e_Å": 0.14}, {"state": "the path's end", "is": "a minimum", "energy_eV": -2.41, "lengths_Å": {"Ge145–Si12": 2.37, "H146–Si11": 1.49, "Ge145–H146": 4.03}, "stiff_vibrations_per_cm": [2102, 2128, 2139, 2160], "bonded_neighbours_Å": {"Si11": "H146 1.49, Si23 2.34, Si27 2.35, Si12 2.41", "Si12": "Si28 2.35, Si24 2.36, Si11 2.41, Ge145 2.37", "Ge145": "H147 1.52, H149 1.53, H148 1.53, Si12 2.37", "H146": "Si11 1.49"}, "loewdin_charges_e": {"Si11": 0.17, "Si12": 0.05, "Ge145": 0.26, "H146": -0.04, "mean of all atoms": 0.04}, "moments_muB": {"cell": 1.0, "Si8": 0.57}, "gap_eV": {"r²SCAN+rVV10": 0.61, "HSE06-D3(BJ)": 0.98}, "dipole_e_Å": -0.13}]}, "structures": {"about": "Positions in Å of the reacting groups and the atoms that hold them, with the vacuum along +z. The slab is periodic in its plane, so two bonded atoms may be printed a cell apart. The minima and saddles are r²SCAN+rVV10's.", "the path's start": "Si11 8.67 7.76 14.66; Si12 10.97 7.69 15.28; Si23 7.74 5.82 13.79; Si24 11.45 5.85 13.82; Si27 7.81 9.73 13.77; Si28 11.43 9.49 13.80; Ge145 8.05 7.60 17.73; H146 7.73 7.92 16.20; H147 8.66 6.21 17.74; H148 9.00 8.68 18.19; H149 6.68 7.65 18.39", "the saddle": "Si11 8.57 7.75 14.74; Si12 10.92 7.69 15.17; Si23 7.73 5.80 13.78; Si24 11.46 5.81 13.81; Si27 7.81 9.73 13.77; Si28 11.45 9.53 13.78; Ge145 9.23 7.75 17.64; H146 8.06 7.80 16.26; H147 9.83 6.37 17.87; H148 10.05 8.97 17.98; H149 7.90 7.83 18.41", "the path's end": "Si11 8.41 7.74 15.00; Si12 10.81 7.69 14.99; Si23 7.74 5.85 13.80; Si24 11.46 5.77 13.77; Si27 7.82 9.67 13.80; Si28 11.43 9.58 13.73; Ge145 11.87 7.79 17.11; H146 7.90 7.74 16.40; H147 11.51 6.59 17.98; H148 13.38 7.79 16.89; H149 11.49 9.07 17.85"}, "run_times": ["relaxations with the learned potential PET-MAD and D3(BJ) (144 atoms): 64 s on 8 vCPUs (AMD EPYC).", "r²SCAN+rVV10 relaxation in our DFT code, with the learned potential PET-MAD choosing the steps, 7 runs (144 to 149 atoms): 328 to 1,098 s each on 16 vCPUs (AMD EPYC, Intel Xeon).", "r²SCAN+rVV10 single point in our DFT code, with a search for lower electronic states, 10 runs (144 to 149 atoms): 160 to 349 s each on 16 vCPUs (AMD EPYC, Intel Xeon).", "search for the step's paths with the learned potential PET-MAD and D3(BJ), 2 runs (149 to 162 atoms): 2,596 to 6,284 s each on 16 vCPUs (AMD EPYC).", "r²SCAN+rVV10 relaxation of a molecule in our DFT code, with the learned potential PET-MAD choosing the steps (5 atoms): 18 s on 8 vCPUs (AMD EPYC).", "r²SCAN+rVV10 single point of a molecule in our DFT code, with a search for lower electronic states (5 atoms): 19 s on 8 vCPUs (AMD EPYC).", "r²SCAN+rVV10 search for saddles and their ends in our DFT code, with the learned potential PET-MAD choosing the steps (149 atoms): 2,415 s on 16 vCPUs (AMD EPYC).", "rev-vdW-DF2 single point of a molecule in our DFT code, with a search for lower electronic states (5 atoms): 11 s on 8 vCPUs (AMD EPYC).", "RPBE single point of a molecule in our DFT code, with a search for lower electronic states (5 atoms): 6 s on 8 vCPUs (AMD EPYC).", "HSE06-D3(BJ) single point of a molecule in our DFT code, with a search for lower electronic states (5 atoms): 16 s on 8 vCPUs (AMD EPYC).", "rev-vdW-DF2 single point in our DFT code, with a search for lower electronic states (144 atoms): 137 s on 16 vCPUs (AMD EPYC).", "RPBE single point in our DFT code, with a search for lower electronic states (144 atoms): 101 s on 16 vCPUs (AMD EPYC).", "HSE06-D3(BJ) single point in our DFT code, with a search for lower electronic states (144 atoms): 21 s on one H200.", "rev-vdW-DF2 single points on 3 structures in our DFT code, with a search for lower electronic states (149 atoms): 441 s on 16 vCPUs (Intel Xeon).", "RPBE single points on 3 structures in our DFT code, with a search for lower electronic states (149 atoms): 413 s on 16 vCPUs (AMD EPYC).", "HSE06-D3(BJ) single points on 3 structures in our DFT code, with a search for lower electronic states (149 atoms): 55 s on one H200.", "r²SCAN+rVV10 force constants by finite differences in our DFT code, 4 runs (144 to 149 atoms): 1,314 to 4,194 s each on 16 vCPUs (AMD EPYC, Intel Xeon).", "r²SCAN+rVV10 force constants by finite differences in our DFT code (5 atoms): 53 s on 8 vCPUs (AMD EPYC)."]}